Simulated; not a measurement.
{"formula": "SrAg6F8", "space_group": "R-3", "property": "quasiparticle band gap", "method": {"name": "G₀W₀ from r²SCAN with the DFT code's correction for the incomplete basis, without phonons or spin–orbit coupling, but for the values that name the coupling", "program": "The DFT code, with the basis correction from", "known_error": "In our tests on 29 compounds of Ag, G₀W₀ from r²SCAN with the basis correction and the self-energy's diagonal alone missed 16 measured band gaps by 0.2 eV on average (by 7% in the median) and by 0.4 at worst, and was too wide in 4 and too narrow in 12. It lay from 0.27 eV below to 0.70 eV above the 13 measured optical gaps, which excitons can lower, and differed from them by 9% in the median. Spin–orbit coupling was included in those tests."}, "notes": ["For the gap with spin–orbit coupling, each band edge is moved as the coupling moves it in r²SCAN.", "Excitons absorb light below this gap: in our calculations on halides by 0.1 eV in a network with a narrow gap, as in PbI₂, and by 0.5 to 2.3 eV where the gap is wide or the complexes are separate, as in NaCl, LiF and Cs₂TiBr₆.", "Coordinates of k are in the reciprocal axes of the conventional cell."], "caution": "Some of these results are doubtful; see the notes after them.", "values": {"band_gap_eV": 3.26, "gap_type": "indirect", "valence_top_at": "zone-boundary point k = (0, 1, 0.5)", "conduction_bottom_at": "Γ", "least_direct_gap_eV": 3.36, "least_direct_gap_at": "Γ", "numerical_error_eV": 0.26, "quasiparticle_weight_at_valence_top": 0.73, "quasiparticle_weight_at_conduction_bottom": 0.8, "gap_between_the_same_states_in_r²SCAN_eV": 1.2, "gap_between_the_same_states_with_bare_exchange_eV": 10.5, "band_gap_with_spin_orbit_eV": 3.18, "least_direct_gap_with_spin_orbit_eV": 3.28}, "structure": {"cell": {"a": 9.522, "c": 8.954}, "sites": [["Ag", "18f", 0.0041, 0.2192, 0.3805], ["Sr", "3a", 0, 0, 0], ["F", "6c", 0, 0, 0.2815], ["F", "18f", 0.0446, 0.7811, 0.101]], "relaxed_in": "r²SCAN", "starting_structure": "a calculated one from the Alexandria database"}, "ground_state": {"method": "r²SCAN", "program": "dft", "energy_above_hull_meV_per_atom": 58, "band_gap_eV": 1.19, "magnetic_order": "none"}, "notes_on_the_results": {"notes": ["In r²SCAN the valence-band top is at a point near k = (0.24, 0.64, 0.23), where G₀W₀'s band is too near its own top to tell which is higher.", "On 64 k-points, with the screening and the empty bands cut off at 100 eV, G₀W₀'s gap is an unconverged 2.63 eV between the final edge states. Extrapolating the mesh, from 32 and 64 points, changes that by 0.00 eV. The DFT code's own correction for the incomplete basis, taken from two further runs on that finer mesh, one without it and one with it and with the program's own choice of bands and screening cutoff, changes it by +0.64 eV. The numerical error is about ±0.26 eV, mostly from the basis. The basis's share of that error isn't measured for this crystal, but is taken as 40% of the correction, and at least 0.25 eV.", "G₀W₀ more than doubles r²SCAN's gap, so it depends more than usual on that start. In our tests on 14 such crystals (with an extrapolated basis), a start from HSE06 gave 0.1 to 1.3 eV more, with a median of 0.45.", "The compact d levels of Ag converge very slowly with the basis in GW, so where they form a band edge, the gap rests on the DFT code's correction for that basis, and may be off by a few tenths of an eV.", "As is usual, this G₀W₀ takes only the self-energy's diagonal, and linearises the quasiparticle equation. The weights Z are from the runs without the basis correction.", "The DFT code gives the quasiparticle levels and their correction for the basis, and our own scripts extrapolate them in k-points and interpolate them onto a denser mesh of k-points."]}, "run_times": {"this_property": ["G₀W₀@r²SCAN quasiparticle energies with their ground state (15 atoms, 32 k-points, 622 bands, 100 eV screening cutoff): 27 s on 16 vCPUs (Intel Xeon).", "G₀W₀@r²SCAN quasiparticle energies with their ground state (15 atoms, 4×4×4 k-mesh, 622 bands, 100 eV screening cutoff): 39 s on 60 vCPUs (Intel Xeon).", "r²SCAN single point with band energies (15 atoms, 54 k-points, bands at 10 k-points): 17 s on 4 vCPUs (Intel Xeon).", "G₀W₀@r²SCAN quasiparticle energies without the basis correction, with their ground state (15 atoms, 4×4×4 k-mesh, 622 bands, 100 eV screening cutoff): 8.4 min on 4 vCPUs (Intel Xeon).", "G₀W₀@r²SCAN quasiparticle energies with the basis correction, with their ground state (15 atoms, 4×4×4 k-mesh, 412 bands, 100 eV screening cutoff): 7.8 min on 4 vCPUs (Intel Xeon).", "r²SCAN+SOC single point with band energies (15 atoms, 54 k-points, with a search for the band edges over many further k-points): 19 s on 16 vCPUs (Intel Xeon).", "Together these used 1.9 vCPU-hours."]}}